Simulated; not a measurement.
{"formula": "K3PuBr7", "space_group": "Cm", "property": "refractive index and optical absorption", "method": {"name": "r²SCAN+rVV10 by independent particles, moved to HSE06's gap, without excitons, local fields, phonons or spin–orbit coupling", "program": "dft", "known_error": "We have no test on magnets, and in our tests on 54 other crystals with direct gaps over 1.2 eV, it missed the refractive index measured below the gap by 3% on average."}, "notes": ["Spin–orbit coupling, which is left out, splits a partly filled f shell, and may change the gap and this spectrum markedly.", "The onsets share the error of HSE06's gap. We have no test on such magnets, and in our tests on four magnetic dioxides of actinides HSE06 missed the measured gap by 0.3 eV on average.", "Coordinates of k are in the reciprocal axes of the conventional cell.", "The remaining notes are on the crystal's structure and ground state.", "A partly filled 5f shell has several states in r²SCAN, and a calculation can end in one that is up to 0.1 eV per atom above the lowest, with another gap and another ranking of the magnetic orders.", "r²SCAN puts the filled 5f levels of plutonium too high and the empty ones too low, so the real gap may be much wider than r²SCAN's, as it was by 1.5 to 2 eV in our tests of three dioxides.", "The ground state's two gaps alone don't show whether spin–orbit coupling has inverted the bands.", "r²SCAN+rVV10 can choose the wrong magnetic order, or give one to a crystal that really has none."], "caution": "Some of these results are doubtful; see the notes after them.", "structure": {"cell": {"a": 9.405, "b": 11.156, "c": 7.589, "beta": 103.33}, "sites": [["K", "2a", 0, 0, 0], ["K", "4b", -0.0081, 0.2718, 0.5324], ["Pu", "2a", 0.4916, 0, 0.0359], ["Br", "2a", 0.3264, 0, 0.2974], ["Br", "2a", 0.6501, 0, 0.7709], ["Br", "2a", 0.9797, 0, 0.5662], ["Br", "4b", 0.1709, 0.3246, 0.225], ["Br", "4b", 0.3136, 0.176, 0.8451]], "relaxed_in": "r²SCAN+rVV10", "starting_structure": "a calculated one from the Alexandria database"}, "values": {"refractive_index_at_long_wavelengths": 1.94, "electronic_permittivity": 3.75, "refractive_index_at_589_nm": 1.44, "refractive_index_at_589_nm_by_polarisation": {"at 33° from a": 0.67, "at 47° from c": 1.69, "along b": 1.97}, "birefringence_at_long_wavelengths": 0.176, "birefringence_at_589_nm": 1.297, "abbe_number": null, "onset_of_direct_absorption_at_1_per_μm_eV": 1.21, "onset_above_band_gap_eV": 0.1, "onset_of_direct_absorption_at_10_per_μm_eV": 1.29, "direct_absorption_at_589_nm_per_μm": 5.0, "efficiency_of_an_ideal_solar_cell_0.5_μm_thick_by_direct_absorption_percent": 24.0}, "ground_state": {"method": "r²SCAN+rVV10", "program": "dft", "energy_above_hull_meV_per_atom": 63, "magnetic_order": "ferromagnetic", "kind_of_order_is_decided_in_this_method": false}, "notes_on_the_results": {"notes": ["Every transition is moved up by 0.79 eV, which makes the least direct gap 1.21 eV, as in HSE06. The band gap in HSE06 is 1.11 eV, and without phonons nothing is absorbed between the two.", "The transition across r²SCAN+rVV10's least direct gap, at a point near k = (0.13, 0, −0.2), is forbidden or nearly so: its Kane energy 2|p|²/m is under 0.01 eV. No transition at that point up to 3.0 eV higher has a mean Kane energy of 1 eV. But absorption is strong just above that gap, so the transition across the least direct gap doesn't describe the edge.", "Some polarisation reaches 1 per μm at 1.21 eV, and at 1.93 eV all of them do, a spread of 0.72 eV. The first polarisation lies at 32° from a and the last along b, 90° apart. In between, the strongest absorption falls back to 0.06 per μm, at 1.82 eV.", "Up to 8 eV, the mean ε₂, smoothed by 0.1 eV, has 6 peaks, of which the lowest in energy and the most prominent are 1.9 at 1.3 eV, 1.4 at 4.9 eV, 2.2 at 6.1 eV and 2.8 at 7.3 eV.", "Light of 589 nm lies above the direct gap, so the index there is the real part of a complex one, which we haven't tested and which can change fast with the wavelength. The mean index doesn't rise from 656 nm to 486, where it is 1.99 and 1.94, so it has no Abbe number.", "The mean indices, the absorption, its onsets and the efficiency are from n and k averaged over the three principal polarisations, whose permittivities are the eigenvalues of the complex tensor. The electronic permittivity is the mean of those eigenvalues in the static limit, and so needn't be the mean index squared. At 589 nm the three polarisations have indices of 0.67, 1.69 and 1.97, and coefficients 4πk/λ of 13, 1.3 and 1.1 per μm. The onsets that are given for single polarisations are for linear ones, which needn't be these. Where the polarisations differ much, a real film or powder can be far from their mean, depending on its grains' size and orientation. Strong transitions at lower photon energies push at least one polarisation's ε₁ near or below zero there. Local fields and those transitions' lifetimes would move and weaken that resonance, so the values at this wavelength are only rough.", "Sunlight (AM1.5G) offers 44.0 mA/cm² above the band gap of 1.11 eV, of which a film 500 nm thick on a mirror, with no reflection at its front, absorbs 32.1 by direct transitions. With only the radiative loss of a perfect absorber with that gap, a film's efficiency would be 24.0%. That is as uncertain as the absorption near the edge.", "At photon energies where a polarisation has a negative ε₁ and an ε₂ under 0.05, it reflects light and hardly absorbs it, so its k counts as zero in the absorption, the onsets and the efficiency.", "The shift exceeds the gap that it corrects, so the strength of the absorption near the edge is uncertain. Where that absorption is strong, the index is uncertain too, even at long wavelengths. In a magnet one shift for all transitions is crude, and those within an ion's own shell, which colour many such crystals, are missing. With Pu, spin–orbit coupling could lower the edge by anything from almost nothing to about 1.2 eV, and no value from this spectrum is corrected for that. If p, d or f levels of Pu form a band edge, spin–orbit coupling mixes them, which can brighten a weak or forbidden transition, though not one that parity forbids, and can shrink the spread between polarisations. r²SCAN+rVV10 misplaces the f levels of Pu, so the transitions from or to them are unreliable.", "The remaining notes are on the crystal's structure and ground state.", "The crystal's relaxation moved far from the starting structure.", "The ground state's moments on plutonium are the spins alone, without the orbital moments that spin–orbit coupling brings. The real moments on plutonium, and their order, may be quite different, or they may vanish.", "The magnetic order is undecided, since the lowest states are too close to rank with confidence. The spins lie 7.3 Å or more apart and hardly couple, so they would be paramagnetic at all but the lowest temperatures."]}, "run_times": {"this_property": ["HSE06 single point with band energies, 2 runs (11 atoms, 3×3×3 k-mesh, bands at 6 k-points, spin-polarised): 10 to 14 min each on 16 vCPUs (Intel Xeon).", "PBEsol+U single point, 2 runs (11 atoms, 8 k-points, spin-polarised): 20 to 39 s each on 4 vCPUs (Intel Xeon).", "PBEsol+U search for the lowest filling of the orbitals (11 atoms, 8 k-points, spin-polarised, light settings): 2.1 min on 4 vCPUs (Intel Xeon).", "r²SCAN+rVV10 single point with independent-particle optics, 2 runs (11 atoms, 120 k-points, spin-polarised): 90 s (1 k-point for the optics, 28 empty bands) and 8.6 min (79 empty bands, k·p interpolation between the k-points) on 16 vCPUs (Intel Xeon).", "Together these used 9.4 vCPU-hours."]}}